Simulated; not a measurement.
{"formula": "Rb4Ge(P2S6)2", "space_group": "C2/c", "property": "refractive index and optical absorption", "method": {"name": "r²SCAN+rVV10 by independent particles, moved to HSE06's gap, without excitons, local fields, phonons or spin–orbit coupling", "program": "dft", "known_error": "In our tests on 54 crystals with direct gaps over 1.2 eV, it missed the refractive index measured below the gap by 3% on average, while Abbe numbers were about a quarter too high, and absorption near the edge was often only half the measured."}, "notes": ["Local fields, which are strong in a molecule or a molecular ion, would lower the index most along its bonds, and can halve the birefringence.", "The onsets share the error of HSE06's gap. In our tests on 150 semiconductors to which it gave 1 to 4 eV, HSE06 missed the measured gap by 0.3 eV on average, and was up to about 1 eV too narrow in ionic ones.", "The remaining notes are on the crystal's structure and ground state.", "The gap in r²SCAN+rVV10 is typically 20 to 30% too narrow, by our tests."], "values": {"refractive_index_at_long_wavelengths": 2.12, "electronic_permittivity": 4.51, "refractive_index_at_589_nm": 2.22, "refractive_index_at_589_nm_by_polarisation": {"along b": 2.11, "at 5° from a": 2.22, "nearly perpendicular to the ab plane": 2.32}, "birefringence_at_long_wavelengths": 0.179, "birefringence_at_589_nm": 0.209, "abbe_number": 16, "onset_of_direct_absorption_at_1_per_μm_eV": 3.32, "onset_above_band_gap_eV": 0.15, "onset_of_direct_absorption_at_10_per_μm_eV": 3.99, "direct_absorption_at_589_nm_per_μm": 0, "efficiency_of_an_ideal_solar_cell_0.5_μm_thick_by_direct_absorption_percent": 2.1}, "structure": {"cell": {"a": 12.175, "b": 7.989, "c": 23.532, "beta": 100.16}, "sites": [["Rb", "8f", 0.0913, 0.0756, 0.1874], ["Rb", "8f", 0.1873, 0.4783, 0.5479], ["Ge", "4e", 0, 0.5268, 0.25], ["P", "8f", 0.0913, 0.2959, 0.8726], ["P", "8f", 0.1483, 0.4357, 0.3843], ["S", "8f", 0.0442, 0.2997, 0.4204], ["S", "8f", 0.0693, 0.3414, 0.6809], ["S", "8f", 0.0705, 0.2141, 0.9484], ["S", "8f", 0.1425, 0.3686, 0.2936], ["S", "8f", 0.1843, 0.1656, 0.8267], ["S", "8f", 0.1938, 0.0624, 0.5779]], "relaxed_in": "r²SCAN+rVV10", "starting_structure": "a measured one from the Crystallography Open Database"}, "ground_state": {"method": "r²SCAN+rVV10", "program": "dft", "energy_above_hull_meV_per_atom": 0, "magnetic_order": "none"}, "notes_on_the_results": {"notes": ["Every transition is moved up by 0.74 eV, which makes the least direct gap 3.20 eV, as in HSE06. The band gap in HSE06 is 3.16 eV, and without phonons nothing is absorbed between the two.", "The transition across r²SCAN+rVV10's least direct gap, at Γ, is forbidden or nearly so: its Kane energy 2|p|²/m is under 0.01 eV. The first transition at that point whose mean Kane energy is 1 eV or more lies 1.22 eV higher.", "The polarisations' onsets lie close together: their spread, from where one reaches 1 per μm to where all do, is 0.03 eV.", "Up to 10 eV, the mean ε₂, smoothed by 0.1 eV, has peaks of 5.1 at 5.1 eV and 6.7 at 8.9 eV.", "Sunlight (AM1.5G) offers 1.2 mA/cm² above the band gap of 3.16 eV, of which a film 500 nm thick on a mirror, with no reflection at its front, absorbs 0.8. With only the radiative loss of a perfect absorber with that gap, a film's efficiency would be 2.1%."]}, "run_times": {"this_property": ["HSE06 single point with band energies (42 atoms, 9 k-points, bands at 7 k-points): 42 s on 32 vCPUs (AMD EPYC).", "r²SCAN+rVV10 single point with independent-particle optics, 2 runs (42 atoms, 15 k-points): 1.9 min (1 k-point for the optics, 75 empty bands) and 16 min (201 empty bands, k·p interpolation between the k-points) on 16 vCPUs (Intel Xeon).", "Together these used 5.1 vCPU-hours."]}}